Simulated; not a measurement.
{"formula": "Y2IrAl8", "space_group": "P4/mmm", "property": "optical response and colour of a metal", "method": {"name": "r²SCAN", "program": "dft", "known_error": "In our tests on 21 metals, its reflectance near 633 nm missed the measured one by 4 percentage points in the median, but by 19 to 28 in copper, TiN and AuAl₂, and in an earlier test by 38 in VN."}, "notes": ["The spectrum is that of independent particles, without local fields or spin–orbit coupling. The free electrons' damping isn't calculated, but taken as 0.1 eV. The transitions between bands are smeared by 0.1 eV, and their lifetimes, which would smooth peaks and dips, are left out.", "A reflectance is a flat surface's at normal incidence, and the colour is that of its mirror reflection in daylight. They and ε are means over polarisations. The film is free-standing and has that mean ε, and the sunlight is AM1.5G. The sphere is far smaller than the wavelength, and a value for a range is a mean over photon energy. The dip is the lowest clear local minimum from 390 to 750 nm, and its place is only rough.", "The lowest plasmon is taken as the first energy at which ε₁ rises through zero with an ε₂ under 2, or under 5 if that zero is sharp. The strongest peak of energy loss can lie far higher. Over 8 eV ε₁ often grazes zero, so the plasmon can be many eV wide, and another zero could have counted. Its energy hasn't been tested against measurement."], "structure": {"cell": {"a": 4.267, "c": 11.155}, "sites": [["Y", "2g", 0, 0, 0.3091], ["Ir", "1a", 0, 0, 0], ["Al", "2e", 0, 0.5, 0.5], ["Al", "2h", 0.5, 0.5, 0.3058], ["Al", "4i", 0, 0.5, 0.1205]], "relaxed_in": "r²SCAN", "starting_structure": "a calculated one from the Open Quantum Materials Database"}, "values": {"unscreened_plasma_energy_of_free_electrons_eV": 4.69, "least_unscreened_plasma_energy_over_polarisations_eV": 3.16, "polarisation_of_plasmon_and_onset": "across c", "lowest_plasmon_eV": 15.83, "interband_onset_eV": null, "reflectance_percent": {"450 nm": 59, "550 nm": 54, "633 nm": 56, "650 nm": 56}, "permittivity_at_633_nm": {"ε1": 1.1, "ε2": 24}, "dip_in_reflectance": {"wavelength_nm": 570, "reflectance_percent": 54}, "interband_ε2": {"0.5 eV": 28, "0.75 eV": 24, "1 eV": 20, "1.25 eV": 32, "1.5 eV": 25, "2 eV": 23, "3 eV": 17, "5 eV": 11}, "colour_CIELAB": {"L*": 79, "a*": 1, "b*": -3, "C*": 3}, "sunlight_absorbed_by_an_opaque_piece_percent": 42, "daylight_through_a_10_nm_film_percent": 20, "width_of_hyperbolic_range_eV": 0.0, "absorption_of_a_small_sphere_in_water_um2_per_um3": {"400 to 700 nm": 12, "700 to 1350 nm": 5.1}, "mean_interband_ε2_from_800_to_2500_nm": 26}, "ground_state": {"method": "r²SCAN", "program": "dft", "energy_above_hull_meV_per_atom": 25, "magnetic_order": "none"}, "notes_on_the_results": {"notes": ["The free electrons' plasma energy is 4.69 eV (5.3 across c and 3.2 along c). The plasmon is given for light polarised across c, where the crystal conducts best. That polarisation's ε₁ first rises through zero at 1.12 eV, but with an ε₂ of 22 that is too damped to count as a plasmon. The lowest zero that is sharp, or has little loss, is the plasmon at 15.83 eV.", "Up to 8 eV, the mean ε₂ of the transitions between bands has a local peak of 34 at 1.3 eV. For light polarised across c, the ε₂ of the transitions between bands is already over 1 at 0.3 eV, the lowest energy that is looked at, so no onset is given. A clear window, in which it stays under 1 just above the plasmon, is looked for only where the plasmon lies under 5 eV.", "At 633 nm, depending on the polarisation, it reflects 58% across c and 51% along c, a contrast of 6 points by the unrounded values.", "The absorption of a small sphere of it in water has no strong, clear peak between 0.5 and 5 eV, but rises to 51 μm² per μm³ by 5 eV. The sphere's plasmon needs ε₁ near −3.5 and a small ε₂.", "From 0.46 eV to 1.11 eV, ε₁ is negative for one polarisation and positive for another, and that is the widest of several such stretches. But to count as hyperbolic it has to be larger in size than ε₂ in both, and no such range is 0.05 eV wide. Within that stretch it comes nearest at 0.93 eV, where ε is −7.5 + 23i across c and 8.8 + 25i along c."]}, "run_times": {"this_property": ["r²SCAN single point with independent-particle optics (11 atoms, 294 k-points, 75 empty bands): 8.8 min on 4 vCPUs (AMD EPYC)."]}}